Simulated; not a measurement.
{"material": "ZrN on AlGaN₂(10-10)", "family": "contacts to nitride semiconductors", "design": {"semiconductor": "AlGaN2", "face": "(10-10)", "contact": "ZrN"}, "name": "ZrN on AlGaN₂(10-10)", "semiconductor": "AlGaN2", "semiconductor_face": "(10-10)", "contact": "ZrN", "contact_structure": "rock salt", "contact_space_group": "Fm-3m", "spin": "none, so any magnetic order is left out", "terminating_element": null, "segregated_element": null, "method": "Periodic cells of alternating semiconductor and contact, each with two interfaces and its own orientation of the contact, which takes the strain. The learned potential PET-MAD chose each cell's endings and arrangement. Our DFT code then relaxed all but the semiconductor's middle in r²SCAN (PAW, 480 eV). A barrier joins r²SCAN's Fermi level to the bulk's HSE06 band edges through the electrostatic potential in that middle, with spin–orbit coupling in the valence edge. It is the named face's, and the interface energy is the mean of that face's and the opposite one's. The interface energy is against the bulk semiconductor and the strained contact, whose strain energy is the learned potential's, at the chemical potentials given, which are in the middle of any range that is left free, and against the pure element for any added atoms. That with no reservoir has each cell at the potentials that favour it least, of those that the two crystals allow with the difference between the two mixed elements held as given. A relaxation has settled once its forces are under 0.12 eV/Å and the next step promises under 0.03 eV, or once they are under 0.35 eV/Å and two steps have gained under 0.03 eV.", "check_against_measurements": {"summary": "This method failed its comparison with measurements on such contacts. Against published electron barriers of 13 contacts on GaN and AlN, it was 1.16 eV off (root mean square), though studies of n-type and p-type layers differ by more than that among themselves. Within one study, the difference between two contacts was 1.00 eV off, which is worse than the 0.42 eV of predicting none. AlGaN₂, BN, most compounds and interface energies are unchecked. That comparison came before the search was made to favour stoichiometric faces, and a rerun of most of its cases was still worse than predicting none. The calculated gaps of GaN and AlN are 3.15 and 5.61 eV, against a measured 3.43 (Liu et al., MRS Proceedings) and 6.02 (Physical Review B 82, 075208, 2010). So these values are this method's, and aren't known to be a real contact's.", "properties": {}}, "notes": ["this face is nonpolar, but the ordered crystal's two sides differ, so the barrier is one side's, and is rough, as the potential's slope in the semiconductor's middle is followed in a straight line to the face", "every interface is clean and at 0 K; the search lets the outer 3 to 4 Å of each crystal mix, which for a reactive metal can take up most or all of the contact, as that may be only 11 Å thick", "the search is short and can miss the lowest arrangement, and the barriers have no image lowering or band bending", "the k-mesh is shifted to leave out the zone's centre, so states at a band's very edge aren't sampled; a negative barrier means that the Fermi level lies in the band, and its size is rough", "VASP supplied the band edges' small steps from the k-mesh to the true extrema, and the spin–orbit shift", "the two mixed elements' chemical potentials differ as the energies of formation of AlN and GaN do, or as nearly as the contact allows", "AlGaN₂ is an ordered crystal, which stands for the alloy with equal parts"], "electron_barrier_eV": 1.35, "hole_barrier_eV": 2.83, "hse06_band_gap_eV": 4.18, "interface_energy_J_per_m2": 0.41, "interface_energy_with_no_reservoir_J_per_m2": 0.81, "values_are": "means over the cells", "cells_without_a_result": 0, "barrier_standard_error_eV": 0.2, "barrier_standard_error_is": "from these cells' scatter", "chemical_potentials_against_the_elements_eV": {"Al": -2.6, "Ga": -0.65, "N": -0.65, "Zr": -3.24}, "cells": [{"contact_face": "(311)", "contact_strains_percent": [-3.0, -5.2], "area_angstrom2": 64.1, "formula": "Al35Ga36N108Zr32", "electron_barrier_eV": 1.15, "hole_barrier_eV": 3.03, "interface_energy_J_per_m2": 0.41, "rough_electron_barrier_at_the_opposite_face_eV": 1.43, "k_mesh": [4, 4, 1], "largest_force_eV_per_angstrom": 0.043, "relaxation_settled": true, "thickest_mixed_layer_angstrom": 0.0, "contact_atoms": 68, "contact_atoms_over_3.6_angstrom_from_the_semiconductors": 42, "structure_from_the_learned_potential": {"lattice_angstrom": [[6.291, 0.0, 0.0], [0.0, 10.195, 0.0], [0.799, 5.01, 37.364]], "species": ["N", "N", "N", "N", "Zr", "Zr", "Zr", "Zr", "N", "N", "N", "N", "Zr", "N", "N", "Zr", "Zr", "N", "N", "Zr", "N", "N", "Al", "N", "Al", "Al", "N", "N", "N", "Ga", "Ga", "N", "N", "Ga", "Ga", "Al", "Al", "N", "N", "Al", "Al", "N", "N", "N", "N", "N", "Ga", "N", "Ga", "Ga", "Ga", "Al", "N", "Al", "N", "Al", "N", "Al", "N", "Ga", "N", "Ga", "N", "Ga", "N", "Ga", "N", "Al", "N", "Al", "N", "Al", "N", "Al", "N", "Ga", "N", "Ga", "N", "Ga", "N", "Ga", "N", "Al", "N", "Al", "N", "Al", "N", "Al", "N", "Ga", "N", "Ga", "N", "Ga", "N", "Ga", "N", "Al", "N", "Al", "N", "Al", "N", "Al", "N", "Ga", "N", "Ga", "N", "Ga", "N", "Ga", "N", "Al", "N", "Al", "N", "Al", "N", "Al", "N", "Ga", "N", "Ga", "N", "Ga", "N", "Ga", "N", "Al", "Al", "Al", "Al", "N", "N", "N", "N", "N", "N", "N", "N", "Ga", "Ga", "Ga", "Ga", "Al", "Al", "Al", "Al", "N", "N", "N", "N", "N", "N", "N", "N", "Ga", "Ga", "Ga", "Ga", "N", "N", "N", "N", "Zr", "Zr", "Zr", "Zr", "N", "N", "N", "N", "Zr", "Zr", "Zr", "Zr", "N", "N", "N", "N", "Zr", "Zr", "Zr", "Zr", "N", "N", "N", "N", "Zr", "Zr", "Zr", "Zr", "N", "N", "N", "N", "Zr", "Zr", "Zr", "Zr", "N", "N", "N", "N", "Zr", "Zr", "Zr", "Zr"], "cartesian_positions_angstrom": [[3.143, 4.834, -15.935], [1.602, 9.911, -15.907], [4.682, 9.913, -15.906], [6.288, 4.782, -15.824], [6.289, 0.868, -14.968], [1.583, 6.065, -14.948], [4.706, 6.064, -14.947], [3.144, 1.108, -14.857], [1.463, 2.391, -14.624], [4.823, 2.39, -14.624], [6.287, 7.583, -14.529], [3.143, 7.576, -14.485], [6.29, 3.598, -13.501], [3.145, 10.183, -13.12], [6.291, 10.103, -13.11], [1.592, 8.571, -13.102], [4.705, 8.572, -13.102], [4.898, 5.228, -13.081], [1.388, 5.228, -13.081], [3.145, 4.994, -11.789], [3.142, 7.842, -11.632], [-0.003, 7.715, -11.621], [-0.002, 5.752, -11.593], [6.291, 2.748, -11.554], [3.146, 0.847, -11.468], [0.001, 0.762, -11.46], [3.145, 2.887, -11.449], [1.578, 0.625, -10.472], [4.714, 0.625, -10.473], [4.653, 7.536, -10.397], [1.634, 7.536, -10.396], [4.755, 5.595, -10.378], [1.53, 5.595, -10.378], [4.748, 2.686, -10.393], [1.543, 2.686, -10.392], [4.715, 10.206, -8.681], [1.578, 10.206, -8.681], [4.712, 8.31, -8.676], [1.578, 8.31, -8.675], [4.733, 5.106, -8.586], [1.559, 5.106, -8.586], [4.732, 3.215, -8.588], [1.558, 3.215, -8.588], [6.291, 0.561, -7.75], [3.145, 0.571, -7.748], [3.145, 5.686, -7.704], [-0.0, 7.646, -7.726], [-0.0, 5.695, -7.682], [3.145, 7.642, -7.709], [3.145, 2.527, -7.704], [6.291, 2.516, -7.683], [3.146, 0.013, -5.907], [3.145, 8.315, -5.916], [3.146, 5.107, -5.889], [3.145, 3.21, -5.908], [0.001, 0.008, -5.907], [-0.0, 8.312, -5.922], [0.0, 5.109, -5.882], [-0.0, 3.211, -5.897], [1.573, 7.647, -4.994], [1.573, 5.681, -4.994], [1.573, 2.55, -4.994], [1.573, 0.584, -4.994], [4.718, 7.647, -4.994], [4.718, 5.681, -4.994], [4.718, 2.55, -4.994], [4.718, 0.584, -4.994], [4.718, 0.012, -3.178], [4.718, 8.314, -3.178], [4.718, 5.109, -3.178], [4.718, 3.217, -3.178], [1.573, 0.012, -3.178], [1.573, 8.314, -3.178], [1.573, 5.109, -3.178], [1.573, 3.217, -3.178], [3.145, 7.647, -2.27], [3.145, 5.681, -2.27], [3.145, 2.55, -2.27], [3.145, 0.584, -2.27], [0.0, 7.647, -2.27], [0.0, 5.681, -2.27], [0.0, 2.55, -2.27], [0.0, 0.584, -2.27], [0.0, 0.012, -0.454], [0.0, 8.314, -0.454], [0.0, 5.109, -0.454], [0.0, 3.217, -0.454], [3.145, 0.012, -0.454], [3.145, 8.314, -0.454], [3.145, 5.109, -0.454], [3.145, 3.217, -0.454], [4.718, 7.647, 0.454], [4.718, 5.681, 0.454], [4.718, 2.55, 0.454], [4.718, 0.584, 0.454], [1.573, 7.647, 0.454], [1.573, 5.681, 0.454], [1.573, 2.55, 0.454], [1.573, 0.584, 0.454], [1.573, 0.012, 2.27], [1.573, 8.314, 2.27], [1.573, 5.109, 2.27], [1.573, 3.217, 2.27], [4.718, 0.012, 2.27], [4.718, 8.314, 2.27], [4.718, 5.109, 2.27], [4.718, 3.217, 2.27], [0.0, 7.647, 3.178], [0.0, 5.681, 3.178], [0.0, 2.55, 3.178], [0.0, 0.584, 3.178], [3.145, 7.647, 3.178], [3.145, 5.681, 3.178], [3.145, 2.55, 3.178], [3.145, 0.584, 3.178], [3.145, 0.012, 4.994], [3.145, 8.314, 4.994], [3.145, 5.109, 4.994], [3.145, 3.217, 4.994], [0.0, 0.012, 4.994], [0.0, 8.314, 4.994], [0.0, 5.109, 4.994], [0.0, 3.217, 4.994], [1.578, 7.65, 5.892], [1.576, 5.686, 5.908], [1.568, 2.552, 5.892], [1.568, 0.588, 5.908], [4.723, 7.65, 5.892], [4.722, 5.686, 5.908], [4.713, 2.552, 5.892], [4.714, 0.588, 5.908], [4.736, 5.106, 7.702], [1.556, 10.204, 7.703], [4.702, 10.204, 7.703], [1.59, 5.106, 7.702], [1.532, 3.214, 7.728], [1.614, 8.312, 7.726], [4.759, 8.312, 7.726], [4.678, 3.214, 7.728], [0.028, 5.684, 8.627], [6.263, 0.586, 8.628], [3.117, 0.586, 8.628], [3.173, 5.684, 8.627], [3.196, 7.65, 8.618], [0.051, 7.65, 8.618], [6.241, 2.552, 8.62], [3.096, 2.552, 8.62], [0.072, 5.103, 10.401], [3.076, 10.2, 10.402], [3.217, 5.103, 10.401], [6.222, 10.2, 10.403], [3.288, 8.306, 10.465], [0.142, 8.306, 10.466], [3.005, 3.21, 10.468], [6.15, 3.21, 10.468], [4.617, 0.583, 11.39], [4.818, 5.681, 11.39], [1.673, 5.681, 11.39], [1.472, 0.583, 11.391], [1.743, 7.64, 11.396], [4.888, 7.64, 11.396], [1.405, 2.541, 11.398], [4.55, 2.542, 11.397], [5.425, 8.45, 13.134], [0.878, 3.355, 13.137], [4.023, 3.356, 13.135], [2.28, 8.449, 13.134], [2.336, 4.833, 13.321], [3.973, 9.93, 13.326], [5.482, 4.833, 13.321], [0.828, 9.928, 13.328], [5.515, 0.886, 14.424], [2.37, 0.886, 14.424], [0.79, 5.981, 14.427], [3.935, 5.981, 14.429], [0.797, 2.361, 15.01], [3.942, 2.361, 15.01], [5.505, 7.457, 15.008], [2.36, 7.457, 15.008], [0.787, 8.812, 15.75], [5.52, 3.71, 15.758], [2.374, 3.71, 15.758], [3.932, 8.81, 15.752], [2.364, 10.189, 16.538], [5.508, 10.189, 16.537], [3.941, 5.088, 16.542], [0.796, 5.086, 16.54], [5.514, 6.522, 17.17], [2.367, 6.522, 17.17], [0.795, 1.421, 17.172], [3.941, 1.427, 17.159], [3.938, 7.908, 17.941], [0.793, 7.906, 17.934], [5.514, 2.803, 17.951], [2.367, 2.803, 17.951], [0.796, 4.205, 18.69], [3.942, 4.2, 18.692], [2.367, 9.302, 18.682], [5.515, 9.302, 18.682], [5.51, 5.633, 19.324], [2.37, 5.633, 19.324], [0.794, 0.538, 19.322], [3.939, 0.546, 19.318], [2.369, 1.911, 20.143], [5.514, 1.911, 20.142], [3.942, 7.006, 20.131], [0.796, 7.012, 20.077], [0.795, 3.274, 20.808], [3.941, 3.327, 20.837], [2.377, 8.389, 20.823], [5.504, 8.388, 20.824]]}, "structure_relaxed_in_r2scan": {"lattice_angstrom": [[6.291, 0.0, 0.0], [0.0, 10.195, 0.0], [0.792, 5.011, 37.306]], "species": ["N", "N", "N", "N", "Zr", "Zr", "Zr", "Zr", "N", "N", "N", "N", "Zr", "N", "N", "Zr", "Zr", "N", "N", "Zr", "N", "N", "Al", "N", "Al", "Al", "N", "N", "N", "Ga", "Ga", "N", "N", "Ga", "Ga", "Al", "Al", "N", "N", "Al", "Al", "N", "N", "N", "N", "N", "Ga", "N", "Ga", "Ga", "Ga", "Al", "N", "Al", "N", "Al", "N", "Al", "N", "Ga", "N", "Ga", "N", "Ga", "N", "Ga", "N", "Al", "N", "Al", "N", "Al", "N", "Al", "N", "Ga", "N", "Ga", "N", "Ga", "N", "Ga", "N", "Al", "N", "Al", "N", "Al", "N", "Al", "N", "Ga", "N", "Ga", "N", "Ga", "N", "Ga", "N", "Al", "N", "Al", "N", "Al", "N", "Al", "N", "Ga", "N", "Ga", "N", "Ga", "N", "Ga", "N", "Al", "N", "Al", "N", "Al", "N", "Al", "N", "Ga", "N", "Ga", "N", "Ga", "N", "Ga", "N", "Al", "Al", "Al", "Al", "N", "N", "N", "N", "N", "N", "N", "N", "Ga", "Ga", "Ga", "Ga", "Al", "Al", "Al", "Al", "N", "N", "N", "N", "N", "N", "N", "N", "Ga", "Ga", "Ga", "Ga", "N", "N", "N", "N", "Zr", "Zr", "Zr", "Zr", "N", "N", "N", "N", "Zr", "Zr", "Zr", "Zr", "N", "N", "N", "N", "Zr", "Zr", "Zr", "Zr", "N", "N", "N", "N", "Zr", "Zr", "Zr", "Zr", "N", "N", "N", "N", "Zr", "Zr", "Zr", "Zr", "N", "N", "N", "N", "Zr", "Zr", "Zr", "Zr"], "cartesian_positions_angstrom": [[3.146, 4.846, -15.938], [1.607, 9.922, -15.867], [4.684, 9.922, -15.866], [6.291, 4.792, -15.815], [6.292, 0.87, -14.961], [1.586, 6.037, -14.941], [4.704, 6.037, -14.941], [3.147, 1.09, -14.85], [1.47, 2.408, -14.615], [4.821, 2.409, -14.615], [6.291, 7.606, -14.512], [3.146, 7.599, -14.482], [6.291, 3.579, -13.5], [3.146, 10.193, -13.102], [6.292, 10.12, -13.097], [1.587, 8.585, -13.157], [4.706, 8.585, -13.157], [4.903, 5.207, -13.063], [1.387, 5.207, -13.063], [3.145, 5.005, -11.807], [3.145, 7.826, -11.635], [-0.0, 7.711, -11.616], [-0.0, 5.74, -11.605], [6.291, 2.762, -11.536], [3.146, 0.855, -11.459], [0.0, 0.779, -11.457], [3.146, 2.902, -11.43], [1.577, 0.651, -10.456], [4.715, 0.651, -10.456], [4.66, 7.534, -10.425], [1.63, 7.534, -10.424], [4.761, 5.598, -10.369], [1.529, 5.598, -10.369], [4.749, 2.712, -10.393], [1.542, 2.712, -10.393], [4.714, 10.211, -8.69], [1.577, 10.211, -8.69], [4.712, 8.314, -8.676], [1.578, 8.314, -8.676], [4.731, 5.119, -8.592], [1.56, 5.119, -8.592], [4.731, 3.228, -8.572], [1.56, 3.228, -8.572], [6.291, 0.569, -7.741], [3.146, 0.577, -7.739], [3.145, 5.696, -7.694], [-0.0, 7.651, -7.739], [-0.0, 5.703, -7.673], [3.145, 7.648, -7.724], [3.146, 2.533, -7.709], [6.291, 2.524, -7.687], [3.145, 0.013, -5.916], [3.145, 8.314, -5.911], [3.145, 5.109, -5.897], [3.145, 3.21, -5.9], [-0.0, 0.008, -5.916], [-0.0, 8.312, -5.917], [-0.0, 5.111, -5.889], [-0.0, 3.212, -5.888], [1.573, 7.647, -4.994], [1.573, 5.681, -4.994], [1.573, 2.55, -4.994], [1.573, 0.584, -4.994], [4.718, 7.647, -4.994], [4.718, 5.681, -4.994], [4.718, 2.55, -4.994], [4.718, 0.584, -4.994], [4.718, 0.012, -3.178], [4.718, 8.314, -3.178], [4.718, 5.109, -3.178], [4.718, 3.217, -3.178], [1.573, 0.012, -3.178], [1.573, 8.314, -3.178], [1.573, 5.109, -3.178], [1.573, 3.217, -3.178], [3.145, 7.647, -2.27], [3.145, 5.681, -2.27], [3.145, 2.55, -2.27], [3.145, 0.584, -2.27], [0.0, 7.647, -2.27], [0.0, 5.681, -2.27], [0.0, 2.55, -2.27], [0.0, 0.584, -2.27], [0.0, 0.012, -0.454], [0.0, 8.314, -0.454], [0.0, 5.109, -0.454], [0.0, 3.217, -0.454], [3.145, 0.012, -0.454], [3.145, 8.314, -0.454], [3.145, 5.109, -0.454], [3.145, 3.217, -0.454], [4.718, 7.647, 0.454], [4.718, 5.681, 0.454], [4.718, 2.55, 0.454], [4.718, 0.584, 0.454], [1.573, 7.647, 0.454], [1.573, 5.681, 0.454], [1.573, 2.55, 0.454], [1.573, 0.584, 0.454], [1.573, 0.012, 2.27], [1.573, 8.314, 2.27], [1.573, 5.109, 2.27], [1.573, 3.217, 2.27], [4.718, 0.012, 2.27], [4.718, 8.314, 2.27], [4.718, 5.109, 2.27], [4.718, 3.217, 2.27], [0.0, 7.647, 3.178], [0.0, 5.681, 3.178], [0.0, 2.55, 3.178], [0.0, 0.584, 3.178], [3.145, 7.647, 3.178], [3.145, 5.681, 3.178], [3.145, 2.55, 3.178], [3.145, 0.584, 3.178], [3.145, 0.012, 4.994], [3.145, 8.314, 4.994], [3.145, 5.109, 4.994], [3.145, 3.217, 4.994], [0.0, 0.012, 4.994], [0.0, 8.314, 4.994], [0.0, 5.109, 4.994], [0.0, 3.217, 4.994], [1.578, 7.65, 5.902], [1.577, 5.687, 5.9], [1.568, 2.553, 5.903], [1.568, 0.59, 5.9], [4.723, 7.65, 5.902], [4.722, 5.687, 5.901], [4.713, 2.553, 5.903], [4.714, 0.59, 5.9], [4.738, 5.111, 7.712], [1.553, 10.208, 7.711], [4.699, 10.208, 7.711], [1.592, 5.11, 7.711], [1.531, 3.217, 7.72], [1.615, 8.315, 7.719], [4.76, 8.315, 7.719], [4.677, 3.217, 7.72], [0.03, 5.691, 8.618], [6.261, 0.593, 8.618], [3.115, 0.594, 8.617], [3.176, 5.691, 8.618], [3.196, 7.655, 8.635], [0.051, 7.655, 8.635], [6.241, 2.557, 8.636], [3.095, 2.558, 8.636], [0.079, 5.118, 10.421], [3.066, 10.215, 10.42], [3.224, 5.118, 10.421], [6.213, 10.215, 10.422], [3.288, 8.321, 10.448], [0.143, 8.321, 10.448], [3.003, 3.224, 10.449], [6.15, 3.224, 10.45], [4.612, 0.604, 11.368], [4.824, 5.701, 11.372], [1.678, 5.7, 11.374], [1.467, 0.603, 11.371], [1.744, 7.658, 11.414], [4.89, 7.658, 11.413], [1.403, 2.559, 11.414], [4.548, 2.561, 11.415], [5.43, 8.455, 13.117], [0.87, 3.359, 13.12], [4.016, 3.362, 13.118], [2.285, 8.453, 13.118], [2.299, 4.881, 13.362], [4.003, 9.983, 13.354], [5.443, 4.882, 13.359], [0.858, 9.977, 13.364], [5.518, 0.885, 14.428], [2.378, 0.886, 14.428], [0.782, 5.979, 14.436], [3.928, 5.977, 14.438], [0.797, 2.404, 14.988], [3.943, 2.401, 14.993], [5.505, 7.502, 14.985], [2.36, 7.501, 14.986], [0.786, 8.835, 15.747], [5.517, 3.734, 15.756], [2.371, 3.734, 15.755], [3.931, 8.834, 15.752], [2.363, 10.198, 16.498], [5.507, 10.199, 16.498], [3.94, 5.096, 16.513], [0.795, 5.098, 16.513], [5.51, 6.539, 17.166], [2.365, 6.539, 17.166], [0.792, 1.443, 17.151], [3.938, 1.446, 17.146], [3.936, 7.921, 17.921], [0.792, 7.916, 17.91], [5.512, 2.811, 17.934], [2.364, 2.811, 17.934], [0.791, 4.214, 18.652], [3.937, 4.211, 18.66], [2.364, 9.306, 18.642], [5.512, 9.305, 18.642], [5.508, 5.644, 19.317], [2.368, 5.643, 19.317], [0.792, 0.552, 19.303], [3.938, 0.565, 19.301], [2.37, 1.913, 20.116], [5.506, 1.913, 20.116], [3.938, 7.007, 20.079], [0.792, 7.015, 20.042], [0.792, 3.258, 20.787], [3.938, 3.307, 20.808], [2.37, 8.393, 20.802], [5.505, 8.393, 20.802]]}}, {"contact_face": "(311)", "contact_strains_percent": [-3.0, -5.2], "area_angstrom2": 64.1, "formula": "Al36Ga35N108Zr32", "electron_barrier_eV": 1.55, "hole_barrier_eV": 2.64, "interface_energy_J_per_m2": 0.41, "rough_electron_barrier_at_the_opposite_face_eV": 1.07, "k_mesh": [4, 4, 1], "largest_force_eV_per_angstrom": 0.043, "relaxation_settled": true, "thickest_mixed_layer_angstrom": 0.0, "contact_atoms": 68, "contact_atoms_over_3.6_angstrom_from_the_semiconductors": 46, "structure_from_the_learned_potential": {"lattice_angstrom": [[6.291, 0.0, 0.0], [0.0, 10.195, 0.0], [-0.91, -5.035, 37.399]], "species": ["N", "N", "N", "N", "Zr", "Zr", "Zr", "Zr", "N", "N", "N", "N", "Zr", "Zr", "Zr", "Zr", "N", "N", "N", "N", "N", "N", "N", "N", "Al", "Al", "Al", "Al", "N", "N", "N", "N", "Ga", "Ga", "Ga", "Ga", "N", "N", "N", "N", "Al", "Al", "Al", "Al", "N", "N", "N", "N", "Ga", "Ga", "Ga", "Ga", "Al", "N", "Al", "N", "Al", "N", "Al", "N", "Ga", "N", "Ga", "N", "Ga", "N", "Ga", "N", "Al", "N", "Al", "N", "Al", "N", "Al", "N", "Ga", "N", "Ga", "N", "Ga", "N", "Ga", "N", "Al", "N", "Al", "N", "Al", "N", "Al", "N", "Ga", "N", "Ga", "N", "Ga", "N", "Ga", "N", "Al", "N", "Al", "N", "Al", "N", "Al", "N", "Ga", "N", "Ga", "N", "Ga", "N", "Ga", "N", "Al", "N", "Al", "N", "Al", "N", "Al", "N", "Ga", "N", "Ga", "N", "Ga", "N", "Ga", "N", "Al", "Al", "Al", "Al", "N", "N", "N", "N", "Ga", "N", "N", "N", "Ga", "N", "Ga", "Ga", "Al", "N", "Al", "Al", "Al", "N", "N", "N", "N", "Ga", "Ga", "Ga", "N", "N", "N", "Zr", "N", "Zr", "N", "Zr", "N", "N", "Zr", "N", "N", "N", "N", "Zr", "Zr", "Zr", "Zr", "N", "N", "N", "N", "Zr", "Zr", "Zr", "Zr", "N", "N", "N", "N", "Zr", "Zr", "Zr", "Zr", "N", "N", "N", "N", "Zr", "Zr", "Zr", "Zr", "N", "N", "N", "N", "Zr", "Zr", "Zr", "Zr"], "cartesian_positions_angstrom": [[5.497, 1.159, -15.714], [0.799, 6.255, -15.718], [3.944, 6.255, -15.717], [2.352, 1.157, -15.716], [3.923, 10.0, -14.97], [0.778, 10.0, -14.97], [5.515, 4.906, -14.969], [2.37, 4.907, -14.969], [2.36, 8.522, -14.419], [5.506, 8.522, -14.418], [0.789, 3.427, -14.412], [3.935, 3.427, -14.411], [2.378, 2.275, -13.313], [5.523, 2.274, -13.313], [3.924, 7.373, -13.31], [0.778, 7.373, -13.31], [5.623, 5.875, -13.068], [2.477, 5.876, -13.066], [3.816, 0.774, -13.069], [0.671, 0.773, -13.069], [3.036, 3.193, -11.46], [3.253, 8.29, -11.46], [0.108, 8.29, -11.46], [6.181, 3.193, -11.46], [2.942, 5.091, -11.374], [6.088, 5.091, -11.375], [0.206, 10.188, -11.373], [3.351, 10.188, -11.373], [4.883, 0.568, -10.442], [4.554, 5.666, -10.442], [1.409, 5.666, -10.442], [1.738, 0.568, -10.441], [1.488, 2.538, -10.427], [4.633, 2.538, -10.427], [1.657, 7.635, -10.426], [4.802, 7.636, -10.426], [1.54, 3.206, -8.647], [4.686, 3.206, -8.647], [4.749, 8.304, -8.646], [1.604, 8.304, -8.646], [4.782, 10.199, -8.611], [4.656, 5.101, -8.611], [1.637, 10.199, -8.611], [1.51, 5.101, -8.611], [3.096, 5.676, -7.721], [6.241, 5.676, -7.721], [0.05, 0.578, -7.721], [3.196, 0.578, -7.721], [6.27, 2.539, -7.71], [3.124, 2.539, -7.71], [0.021, 7.636, -7.71], [3.166, 7.636, -7.71], [3.154, 0.009, -5.891], [3.149, 8.31, -5.914], [3.138, 5.106, -5.891], [3.141, 3.212, -5.914], [0.008, 0.009, -5.891], [0.004, 8.31, -5.914], [-0.007, 5.106, -5.891], [-0.004, 3.212, -5.914], [1.573, 7.647, -4.994], [1.573, 5.681, -4.994], [1.573, 2.55, -4.994], [1.573, 0.584, -4.994], [4.718, 7.647, -4.994], [4.718, 5.681, -4.994], [4.718, 2.55, -4.994], [4.718, 0.584, -4.994], [4.718, 0.012, -3.178], [4.718, 8.314, -3.178], [4.718, 5.109, -3.178], [4.718, 3.217, -3.178], [1.573, 0.012, -3.178], [1.573, 8.314, -3.178], [1.573, 5.109, -3.178], [1.573, 3.217, -3.178], [3.145, 7.647, -2.27], [3.145, 5.681, -2.27], [3.145, 2.55, -2.27], [3.145, 0.584, -2.27], [0.0, 7.647, -2.27], [0.0, 5.681, -2.27], [0.0, 2.55, -2.27], [0.0, 0.584, -2.27], [0.0, 0.012, -0.454], [0.0, 8.314, -0.454], [0.0, 5.109, -0.454], [0.0, 3.217, -0.454], [3.145, 0.012, -0.454], [3.145, 8.314, -0.454], [3.145, 5.109, -0.454], [3.145, 3.217, -0.454], [4.718, 7.647, 0.454], [4.718, 5.681, 0.454], [4.718, 2.55, 0.454], [4.718, 0.584, 0.454], [1.573, 7.647, 0.454], [1.573, 5.681, 0.454], [1.573, 2.55, 0.454], [1.573, 0.584, 0.454], [1.573, 0.012, 2.27], [1.573, 8.314, 2.27], [1.573, 5.109, 2.27], [1.573, 3.217, 2.27], [4.718, 0.012, 2.27], [4.718, 8.314, 2.27], [4.718, 5.109, 2.27], [4.718, 3.217, 2.27], [0.0, 7.647, 3.178], [0.0, 5.681, 3.178], [0.0, 2.55, 3.178], [0.0, 0.584, 3.178], [3.145, 7.647, 3.178], [3.145, 5.681, 3.178], [3.145, 2.55, 3.178], [3.145, 0.584, 3.178], [3.145, 0.012, 4.994], [3.145, 8.314, 4.994], [3.145, 5.109, 4.994], [3.145, 3.217, 4.994], [0.0, 0.012, 4.994], [0.0, 8.314, 4.994], [0.0, 5.109, 4.994], [0.0, 3.217, 4.994], [1.576, 7.647, 5.892], [1.571, 5.682, 5.907], [1.572, 2.555, 5.896], [1.574, 0.592, 5.908], [4.717, 7.648, 5.896], [4.716, 5.683, 5.9], [4.717, 2.551, 5.893], [4.718, 0.589, 5.91], [1.581, 10.203, 7.707], [4.724, 10.199, 7.711], [4.71, 5.113, 7.706], [1.568, 5.116, 7.721], [1.59, 8.314, 7.711], [4.722, 8.31, 7.717], [4.706, 3.215, 7.723], [1.566, 3.218, 7.73], [0.019, 7.633, 8.597], [6.272, 5.671, 8.623], [0.009, 0.606, 8.629], [3.148, 5.676, 8.624], [6.279, 2.562, 8.605], [3.151, 0.593, 8.644], [3.136, 2.554, 8.61], [3.148, 7.639, 8.636], [0.036, 10.174, 10.391], [0.06, 8.334, 10.377], [3.161, 10.156, 10.413], [3.123, 5.148, 10.45], [6.266, 5.14, 10.457], [3.163, 8.31, 10.46], [3.124, 3.234, 10.458], [6.246, 3.232, 10.458], [1.55, 5.653, 11.272], [4.796, 7.766, 11.303], [4.681, 2.589, 11.317], [1.538, 2.649, 11.329], [4.689, 5.725, 11.379], [4.742, 0.545, 11.424], [1.592, 0.548, 11.435], [1.552, 7.551, 11.832], [5.985, 7.766, 13.1], [6.162, 0.936, 13.267], [4.6, 2.473, 13.255], [3.016, 0.941, 13.28], [3.122, 7.666, 13.263], [1.454, 2.479, 13.251], [4.572, 6.124, 13.483], [1.447, 10.082, 14.523], [4.602, 10.108, 14.568], [6.065, 4.948, 14.677], [3.127, 4.932, 14.688], [1.451, 3.676, 14.912], [6.179, 8.548, 14.964], [3.014, 8.566, 15.037], [4.6, 3.442, 15.077], [4.607, 7.313, 15.913], [2.993, 2.226, 15.952], [6.206, 2.23, 15.956], [1.442, 7.357, 16.019], [3.017, 5.905, 16.614], [6.176, 5.909, 16.607], [1.448, 0.838, 16.589], [4.6, 0.785, 16.616], [6.172, 9.618, 17.286], [3.027, 9.622, 17.298], [4.6, 4.52, 17.348], [1.454, 4.516, 17.289], [1.449, 8.253, 18.117], [4.599, 8.246, 18.115], [6.176, 3.139, 18.102], [3.021, 3.139, 18.102], [4.6, 1.712, 18.734], [1.454, 1.705, 18.731], [3.027, 6.814, 18.751], [6.17, 6.813, 18.752], [6.17, 0.313, 19.482], [3.028, 0.312, 19.482], [4.596, 5.411, 19.494], [1.45, 5.414, 19.489], [3.026, 4.031, 20.26], [6.17, 4.031, 20.261], [1.453, 9.134, 20.28], [4.598, 9.128, 20.268], [4.6, 2.593, 20.884], [1.454, 2.595, 20.881], [3.02, 7.697, 20.893], [6.166, 7.697, 20.893]]}, "structure_relaxed_in_r2scan": {"lattice_angstrom": [[6.291, 0.0, 0.0], [0.0, 10.195, 0.0], [-0.925, -5.033, 37.349]], "species": ["N", "N", "N", "N", "Zr", "Zr", "Zr", "Zr", "N", "N", "N", "N", "Zr", "Zr", "Zr", "Zr", "N", "N", "N", "N", "N", "N", "N", "N", "Al", "Al", "Al", "Al", "N", "N", "N", "N", "Ga", "Ga", "Ga", "Ga", "N", "N", "N", "N", "Al", "Al", "Al", "Al", "N", "N", "N", "N", "Ga", "Ga", "Ga", "Ga", "Al", "N", "Al", "N", "Al", "N", "Al", "N", "Ga", "N", "Ga", "N", "Ga", "N", "Ga", "N", "Al", "N", "Al", "N", "Al", "N", "Al", "N", "Ga", "N", "Ga", "N", "Ga", "N", "Ga", "N", "Al", "N", "Al", "N", "Al", "N", "Al", "N", "Ga", "N", "Ga", "N", "Ga", "N", "Ga", "N", "Al", "N", "Al", "N", "Al", "N", "Al", "N", "Ga", "N", "Ga", "N", "Ga", "N", "Ga", "N", "Al", "N", "Al", "N", "Al", "N", "Al", "N", "Ga", "N", "Ga", "N", "Ga", "N", "Ga", "N", "Al", "Al", "Al", "Al", "N", "N", "N", "N", "Ga", "N", "N", "N", "Ga", "N", "Ga", "Ga", "Al", "N", "Al", "Al", "Al", "N", "N", "N", "N", "Ga", "Ga", "Ga", "N", "N", "N", "Zr", "N", "Zr", "N", "Zr", "N", "N", "Zr", "N", "N", "N", "N", "Zr", "Zr", "Zr", "Zr", "N", "N", "N", "N", "Zr", "Zr", "Zr", "Zr", "N", "N", "N", "N", "Zr", "Zr", "Zr", "Zr", "N", "N", "N", "N", "Zr", "Zr", "Zr", "Zr", "N", "N", "N", "N", "Zr", "Zr", "Zr", "Zr"], "cartesian_positions_angstrom": [[5.496, 1.19, -15.707], [0.795, 6.284, -15.706], [3.941, 6.284, -15.708], [2.351, 1.189, -15.708], [3.922, 10.048, -14.941], [0.777, 10.048, -14.941], [5.515, 4.952, -14.938], [2.37, 4.951, -14.941], [2.354, 8.523, -14.42], [5.499, 8.524, -14.419], [0.794, 3.433, -14.405], [3.937, 3.433, -14.405], [2.402, 2.324, -13.341], [5.548, 2.321, -13.346], [3.888, 7.423, -13.35], [0.744, 7.422, -13.354], [5.612, 5.892, -13.053], [2.467, 5.894, -13.051], [3.826, 0.79, -13.055], [0.68, 0.789, -13.056], [3.026, 3.217, -11.43], [3.264, 8.315, -11.435], [0.118, 8.314, -11.437], [6.172, 3.216, -11.432], [2.944, 5.117, -11.384], [6.089, 5.116, -11.384], [0.202, 10.213, -11.384], [3.348, 10.213, -11.384], [4.883, 0.593, -10.424], [4.555, 5.691, -10.424], [1.409, 5.69, -10.424], [1.737, 0.593, -10.425], [1.478, 2.556, -10.442], [4.624, 2.556, -10.443], [1.666, 7.652, -10.446], [4.812, 7.652, -10.445], [1.541, 3.216, -8.634], [4.686, 3.216, -8.634], [4.75, 8.313, -8.636], [1.604, 8.313, -8.637], [4.781, 10.21, -8.624], [4.656, 5.113, -8.624], [1.635, 10.21, -8.624], [1.51, 5.113, -8.624], [3.096, 5.685, -7.711], [6.241, 5.685, -7.711], [0.05, 0.587, -7.711], [3.195, 0.587, -7.711], [6.268, 2.546, -7.719], [3.122, 2.546, -7.72], [0.023, 7.644, -7.721], [3.168, 7.644, -7.721], [3.153, 0.01, -5.9], [3.149, 8.31, -5.907], [3.138, 5.108, -5.9], [3.142, 3.212, -5.906], [0.008, 0.01, -5.9], [0.004, 8.31, -5.907], [-0.008, 5.108, -5.9], [-0.004, 3.212, -5.906], [1.573, 7.647, -4.994], [1.573, 5.681, -4.994], [1.573, 2.55, -4.994], [1.573, 0.584, -4.994], [4.718, 7.647, -4.994], [4.718, 5.681, -4.994], [4.718, 2.55, -4.994], [4.718, 0.584, -4.994], [4.718, 0.012, -3.178], [4.718, 8.314, -3.178], [4.718, 5.109, -3.178], [4.718, 3.217, -3.178], [1.573, 0.012, -3.178], [1.573, 8.314, -3.178], [1.573, 5.109, -3.178], [1.573, 3.217, -3.178], [3.145, 7.647, -2.27], [3.145, 5.681, -2.27], [3.145, 2.55, -2.27], [3.145, 0.584, -2.27], [0.0, 7.647, -2.27], [0.0, 5.681, -2.27], [0.0, 2.55, -2.27], [0.0, 0.584, -2.27], [0.0, 0.012, -0.454], [0.0, 8.314, -0.454], [0.0, 5.109, -0.454], [0.0, 3.217, -0.454], [3.145, 0.012, -0.454], [3.145, 8.314, -0.454], [3.145, 5.109, -0.454], [3.145, 3.217, -0.454], [4.718, 7.647, 0.454], [4.718, 5.681, 0.454], [4.718, 2.55, 0.454], [4.718, 0.584, 0.454], [1.573, 7.647, 0.454], [1.573, 5.681, 0.454], [1.573, 2.55, 0.454], [1.573, 0.584, 0.454], [1.573, 0.012, 2.27], [1.573, 8.314, 2.27], [1.573, 5.109, 2.27], [1.573, 3.217, 2.27], [4.718, 0.012, 2.27], [4.718, 8.314, 2.27], [4.718, 5.109, 2.27], [4.718, 3.217, 2.27], [0.0, 7.647, 3.178], [0.0, 5.681, 3.178], [0.0, 2.55, 3.178], [0.0, 0.584, 3.178], [3.145, 7.647, 3.178], [3.145, 5.681, 3.178], [3.145, 2.55, 3.178], [3.145, 0.584, 3.178], [3.145, 0.012, 4.994], [3.145, 8.314, 4.994], [3.145, 5.109, 4.994], [3.145, 3.217, 4.994], [0.0, 0.012, 4.994], [0.0, 8.314, 4.994], [0.0, 5.109, 4.994], [0.0, 3.217, 4.994], [1.577, 7.646, 5.9], [1.572, 5.683, 5.898], [1.572, 2.554, 5.904], [1.575, 0.593, 5.902], [4.717, 7.649, 5.905], [4.717, 5.686, 5.888], [4.717, 2.55, 5.902], [4.719, 0.59, 5.903], [1.584, 10.204, 7.714], [4.727, 10.199, 7.718], [4.709, 5.117, 7.704], [1.567, 5.118, 7.722], [1.593, 8.315, 7.706], [4.723, 8.311, 7.714], [4.706, 3.216, 7.719], [1.566, 3.218, 7.727], [0.023, 7.638, 8.609], [6.271, 5.678, 8.603], [0.013, 0.607, 8.62], [3.149, 5.683, 8.604], [6.278, 2.56, 8.618], [3.155, 0.594, 8.635], [3.137, 2.552, 8.624], [3.149, 7.645, 8.653], [0.042, 10.181, 10.408], [0.061, 8.341, 10.373], [3.171, 10.164, 10.43], [3.124, 5.144, 10.438], [6.256, 5.138, 10.446], [3.17, 8.317, 10.459], [3.121, 3.232, 10.454], [6.241, 3.23, 10.453], [1.546, 5.669, 11.215], [4.798, 7.754, 11.307], [4.676, 2.587, 11.338], [1.532, 2.642, 11.342], [4.684, 5.726, 11.345], [4.757, 0.561, 11.4], [1.606, 0.562, 11.411], [1.546, 7.535, 11.846], [5.973, 7.719, 13.086], [6.116, 0.936, 13.323], [4.569, 2.503, 13.257], [2.976, 0.948, 13.337], [3.097, 7.607, 13.264], [1.42, 2.505, 13.246], [4.559, 6.095, 13.47], [1.426, 10.104, 14.524], [4.578, 10.122, 14.557], [6.049, 4.958, 14.69], [3.108, 4.942, 14.702], [1.433, 3.658, 14.912], [6.165, 8.527, 14.954], [2.994, 8.548, 15.023], [4.581, 3.444, 15.08], [4.588, 7.33, 15.932], [2.971, 2.234, 15.932], [6.187, 2.239, 15.939], [1.425, 7.37, 16.037], [3.002, 5.918, 16.581], [6.156, 5.922, 16.573], [1.432, 0.811, 16.574], [4.583, 0.763, 16.6], [6.157, 9.628, 17.274], [3.003, 9.631, 17.28], [4.58, 4.532, 17.342], [1.434, 4.529, 17.304], [1.432, 8.278, 18.091], [4.582, 8.266, 18.092], [6.158, 3.151, 18.065], [3.002, 3.15, 18.065], [4.58, 1.727, 18.72], [1.433, 1.721, 18.713], [3.009, 6.822, 18.743], [6.152, 6.822, 18.746], [6.152, 0.332, 19.458], [3.008, 0.33, 19.455], [4.579, 5.431, 19.47], [1.434, 5.437, 19.462], [3.007, 4.054, 20.215], [6.153, 4.055, 20.216], [1.434, 9.158, 20.247], [4.58, 9.156, 20.242], [4.583, 2.612, 20.866], [1.438, 2.613, 20.866], [3.004, 7.716, 20.891], [6.15, 7.716, 20.893]]}}], "notes_on_the_results": {"notes": ["the search could add or remove atoms at the chemical potentials given, as if from a reservoir, and the interface energy includes what that gained; had the two crystals been their only source, with pure elements left over or the alloy's proportions shifted, the same cells would give 0.81 J/m², or less if those elements reacted in turn"]}, "run_times": ["structure search with the learned potential PET-MAD, 3 runs (211 to 212 atoms): 542 to 914 s each on 16 vCPUs (AMD EPYC, Intel Xeon).", "r²SCAN relaxation in our DFT code, 2 runs (211 atoms): 249 to 256 s each on 16 vCPUs (AMD EPYC).", "r²SCAN single point in our DFT code (211 atoms): 1,597 s on 16 vCPUs (Intel Xeon).", "r²SCAN single point in our DFT code (211 atoms): 292 s on 16 vCPUs (AMD EPYC)."]}